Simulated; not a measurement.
{"formula": "CuInP2S6", "space_group": "Cc", "property": "piezoelectric response", "method": {"name": "r²SCAN+rVV10, from the Berry phases and stresses of strained cells, the Born charges and the vibrations at Γ, at 0 K, with the response to a field in r²SCAN", "program": "dft", "known_error": "In our tests of r²SCAN on three crystals like wurtzite, d₃₃ was 2 to 20% from the measured one, and a soft crystal's coefficients, or those whose electrons' and atoms' parts largely cancel, can be much further off."}, "notes": ["The coefficients are the independent ones of one domain, in Voigt's notation, with x along a and y in the plane of a and b. e is for a held strain, and d for a free crystal. Both change sign in the inverted crystal.", "The remaining notes are on the crystal's structure and ground state.", "r²SCAN+rVV10 puts Cu's and Ag's filled d levels too high, so such a compound's gap is typically 0.6 to 1.1 eV too narrow, and can close."], "values": {"largest_longitudinal_e_C_per_m2": 0.33, "largest_longitudinal_d_pC_per_N": 11.4, "largest_shear_d_pC_per_N": 11.3, "size_of_hydrostatic_d_pC_per_N": 8.2, "largest_longitudinal_g_mV_m_per_N": 180, "largest_thickness_coupling_k2_percent": 5.3, "largest_shear_thickness_coupling_k2_percent": 3.6, "largest_clamped_film_e31f_C_per_m2": 0.21, "largest_harvesting_figure_GPa": 0.5, "e_C_per_m2": {"e11": 0.15, "e12": -0.13, "e13": 0.04, "e15": 0.06, "e24": 0.05, "e26": -0.15, "e31": -0.02, "e32": -0.03, "e33": 0.32, "e35": 0.05}, "d_pC_per_N": {"d11": 1.8, "d12": -1.9, "d13": 1.5, "d15": 8.3, "d24": 6.3, "d26": -3.9, "d31": -0.5, "d32": -0.8, "d33": 9.3, "d35": 7.2}, "elastic_constants_GPa": {"C11": 118, "C12": 35.7, "C13": 7.5, "C22": 116, "C23": 7.1, "C33": 35.6, "C44": 8.9, "C55": 8.4, "C66": 40.9, "C15": -1.0, "C25": 1.6, "C35": -1.1, "C46": 1.4}}, "structure": {"cell": {"a": 6.092, "b": 10.552, "c": 13.259, "beta": 98.86}, "sites": [["Cu", "4a", 0, 0.0852, 0], ["In", "4a", 0.0405, 0.2483, 0.6358], ["P", "4a", 0.0101, 0.418, 0.0356], ["P", "4a", 0.0626, 0.4172, 0.206], ["S", "4a", 0.1343, 0.4137, 0.4914], ["S", "4a", 0.1741, 0.0971, 0.4891], ["S", "4a", 0.1786, 0.2659, 0.9888], ["S", "4a", 0.396, 0.4245, 0.2485], ["S", "4a", 0.4016, 0.073, 0.2442], ["S", "4a", 0.4282, 0.2469, 0.7451]], "relaxed_in": "r²SCAN+rVV10", "starting_structure": "a calculated one from the Open Quantum Materials Database"}, "ground_state": {"method": "r²SCAN+rVV10", "program": "dft", "energy_above_hull_meV_per_atom": 1, "magnetic_order": "none"}, "notes_on_the_results": {"notes": ["The longitudinal e is largest in size along (x, y, z) = (0.20, 0.00, 0.98), at +0.33 C/m². Of that, +0.13 comes from the electrons with the atoms held, and +0.20 from the atoms' shifts, to which the vibration at 55 cm⁻¹ (83% Cu, by kinetic energy) gives +0.19.", "A plate's most nearly longitudinal thickness vibration has a coupling k² of up to 5.3%, with the plate's normal along (x, y, z) = (0.21, 0.00, 0.98). Along it, the static permittivity with the cell held is 6.4, and the stiffness against stretching is 34 GPa. A shear thickness vibration's k² is up to 3.6%, with the normal along (x, y, z) = (0.55, 0.37, 0.75). Its motion is along (x, y, z) = (0.05, −0.41, 0.91), with an e of 0.24 C/m² in size and a stiffness at zero field of 20.9 GPa. The static permittivity along that normal is 8.6.", "In a film that its substrate holds in the plane, the transverse coefficient e₃₁,f, which is the charge on its faces for a stretch in the plane, is up to 0.21 C/m² in size, with the film's normal along (x, y, z) = (0.90, 0.00, 0.43). With that normal, e₃₁,f is −0.21 C/m² for a stretch along (x, y, z) = (0.00, 1.00, 0.00), against +0.01 for one across that. Of the −0.21, −0.03 comes from the electrons with the atoms held, and −0.18 from the atoms' shifts, to which the vibration at 574 cm⁻¹ (61% P and 39% S, by kinetic energy) gives −0.26. The harvesting figure e₃₁,f²/ε is up to 0.50 GPa, with the normal along (x, y, z) = (0.74, 0.00, 0.67), where e₃₁,f is 0.20 C/m² in size and the film's relative permittivity is 9.5.", "In size, the largest longitudinal d is 11.4 pC/N, along (x, y, z) = (0.41, 0.00, 0.91). The largest voltage coefficient g of a plate with electrodes on its faces, which is d over the free crystal's permittivity, both along its normal, is 180 mV m/N, along (x, y, z) = (0.24, 0.00, 0.97). The largest shear coefficient of any cut is 11.3 pC/N in size, with the field along (x, y, z) = (0.69, 0.55, 0.47), and the shear in a plane that contains the field. The hydrostatic coefficient, which is the polarisation that an equal pressure on all sides gives, is 8.2 pC/N in size."]}, "run_times": {"this_property": ["r²SCAN+rVV10 finite-difference Γ-point phonons with their ground state (20 atoms, 45 k-points): 16 s on one H100 GPU.", "r²SCAN DFPT permittivity and Born charges with their ground state (20 atoms, 45 k-points, further k-points of its own for the field's response): 1.7 min on 16 vCPUs (AMD EPYC).", "r²SCAN+rVV10 single point with Berry-phase polarisation, 8 runs (20 atoms, 108 k-points): 2.8 to 7.7 min each on 4 vCPUs, summing to 37 min.", "r²SCAN+rVV10 single point with Berry-phase polarisation (20 atoms, 108 k-points): 2.0 min on 16 vCPUs (Intel Xeon 6975P-C).", "Together these used 3.4 vCPU-hours and 16 s of an H100."]}}